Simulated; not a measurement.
{"formula": "Cs3NaCr2Br9", "space_group": "P-3m1", "property": "magnetic ground state among collinear orders", "method": {"name": "r²SCAN+U+rVV10 (U = 1 eV on Cr)", "program": "dft", "known_error": "On oxides and halides with a U in our tests, it told rightly whether a magnet has a net moment or is an antiferromagnet in 158 of 184, missed measured ordered moments by 0.3 μB on average, and gave an order to 10 of 11 that really have none. Its competing phases and elements may have used any of our builds. Put on one zero, their energies agreed within 0.13 meV per atom in nine of ten, but about one magnetic run in fifty ended in another state."}, "notes": ["The moments are spins alone, and a site's is that within a sphere whose radius is about 0.4 of its atom's shortest bond.", "A label such as Br1 counts that element's sites, in the structure's order.", "In our tests on five chlorides and bromides, the gap in r²SCAN with a U was up to 1.5 eV too narrow."], "caution": "Some of these results are doubtful; see the notes after them.", "structure": {"cell": {"a": 7.563, "c": 9.327}, "sites": [["Cs", "1a", 0, 0, 0], ["Cs", "2d", "1/3", "2/3", 0.3389], ["Na", "1b", 0, 0, 0.5], ["Cr", "2d", "1/3", "2/3", 0.836], ["Br", "3e", 0.5, 0, 0], ["Br", "6i", 0.1741, 0.8259, 0.6825]], "relaxed_in": "r²SCAN+U+rVV10 (U = 1 eV on Cr)", "starting_structure": "a calculated one from the Alexandria database"}, "values": {"magnetic_order": "ferromagnetic", "kind_of_order_is_decided_in_this_method": false, "net_moment_μB_per_formula_unit": 7.0, "magnetisation_T": 0.18, "site_moments_μB": {"Cr": 3.28, "Br1": [-0.03, -0.06], "Br2": -0.03}, "list_of_orders": [{"order": "spins opposed in all of the Cr–Cr pairs at 5.29 Å, none at 5.35 Å and all at 7.63 Å", "energy_meV_per_magnetic_atom": -0.9}, {"order": "parallel spins", "energy_meV_per_magnetic_atom": 0}, {"order": "spins opposed in none of the Cr–Cr pairs at 5.29 Å, none at 5.35 Å and all at 7.63 Å", "energy_meV_per_magnetic_atom": 4.1}, {"order": "spins opposed in all of the Cr–Cr pairs at 5.29 Å, none at 5.35 Å and none at 7.63 Å", "energy_meV_per_magnetic_atom": 5.7}, {"order": "spins opposed in all of the Cr–Cr pairs at 5.29 Å, all at 5.35 Å and none at 7.63 Å", "energy_meV_per_magnetic_atom": 143}]}, "ground_state": {"method": "r²SCAN+U+rVV10", "program": "dft", "energy_above_hull_meV_per_atom": 28}, "notes_on_the_results": {"notes": ["By their coarse meshes of k-points, the list's energies can be several meV off.", "The magnetic order is undecided, since an order that lay near or below parallel spins in rougher runs has no final run on this structure. The values are for the lowest that has one. The pairs that Br bridges at over 140° are Cr–Br–Cr at 5.33 Å (180°).", "This is the lowest state found from 11 collinear starts. The list's distances and energies, per Cr, are from rougher runs with fewer k-points, on the structure to which parallel spins first relaxed. With the two compared states relaxed and with the full k-points, the best other state (spins opposed in none of the pairs at 5.29 Å, half at 5.35 Å and half at 7.63 Å) lies 3.0 meV per Cr higher. The list leaves out further states, from +10.9 up.", "Parallel spins gain 6.3 meV per Cr by a distortion that changes the crystal's symmetry, to which an opposed order led.", "A distortion to a lower symmetry strains the crystal by up to 0.9% and shifts atoms by up to 0.05 Å, which is averaged out in the structure that is given. Before that averaging, Cr has 6 Br at 2.50 to 2.69 Å.", "Another order, which lay 0.9 meV per Cr below parallel spins in the rougher runs, has no final run on this state's structure. So their lead may be smaller.", "The electrons with a U may settle in several states, and this is the lowest that a search found in this cell. A run that starts from free atoms' orbitals, with high parallel spins, ends instead in a metal. That lies 3 meV per atom above the lowest state that a search of the orbitals finds, with both on a starting guess that a learned potential had relaxed and DFT hadn't."]}}